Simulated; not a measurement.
{"formula": "Ba2ScTcO6", "space_group": "C2/m", "property": "Bader charges", "method": {"name": "r²SCAN, with Bader's analysis of the density", "program": "our DFT code", "known_error": "In our tests on over 100 crystals, our DFT code's and VASP's mean charges of an element differed by 0.01 e in the median, and by about 0.3 e at most, in perchlorates, where our DFT code's match a calculation with all the electrons."}, "notes": ["Sites are numbered by element in the order of the structure's list, and are given only where an element's atoms differ by 0.05 e or more.", "A Bader charge is not an oxidation state: in a salt it's usually smaller, and in an alloy it also counts how the atoms share the space.", "Our own script averages the atoms' charges, and gives any maximum of the density on a bond between two like atoms of a non-metal or metalloid to those atoms.", "Electrons between the atoms, as in an electride, count as an atom's unless the density has a maximum there.", "The remaining notes are on the crystal's structure and ground state.", "Without a U, r²SCAN can turn an insulating oxide or halide with moments into a metal.", "r²SCAN can give a metal moments that are too large, or that the real one lacks, and can choose the wrong order."], "caution": "The crystal's structure or ground state is in some doubt; see the notes after the results.", "values": {"mean_charges_e": {"Ba": 1.61, "Sc": 2.01, "Tc": 2.3, "O": -1.25}, "charges_of_unlike_sites_e": {"Tc1": 2.27, "Tc2": 2.32, "O1": -1.3, "O2": -1.21, "O3": -1.27, "O4": -1.24}, "mean_basin_volumes_Å3": {"Ba": 22.7, "Sc": 8.2, "Tc": 9.4, "O": 13.3}}, "structure": {"cell": {"a": 10.145, "b": 5.848, "c": 10.19, "beta": 108.88}, "sites": [["Ba", "4i", 0.1291, 0, 0.387], ["Ba", "4i", 0.2822, 0, 0.8527], ["Sc", "4i", 0.405, 0, 0.2158], ["Tc", "2a", 0, 0, 0], ["Tc", "2d", 0, 0.5, 0.5], ["O", "4i", 0.2038, 0, 0.1082], ["O", "4i", 0.3855, 0, 0.6168], ["O", "8j", 0.0318, 0.2389, 0.8774], ["O", "8j", 0.1176, 0.2708, 0.6228]], "relaxed_in": "r²SCAN", "starting_structure": "a calculated one from the Alexandria database"}, "ground_state": {"method": "r²SCAN", "program": "our DFT code", "energy_above_hull_meV_per_atom": 20, "magnetic_order": "antiferromagnetic", "kind_of_order_is_decided_in_this_method": false}, "notes_on_the_results": {"notes": ["The remaining notes are on the crystal's structure and ground state.", "The crystal's relaxation began in space group R-3m with 20 atoms in the primitive cell, and didn't keep that symmetry.", "The magnetic order is undecided, since the lowest states are too close to rank with confidence.", "Against the structure on which the magnetic orders were first compared, the lowest one's relaxation shifts atoms by up to 0.12 Å."]}, "run_times": {"this_property": ["Our DFT code, r²SCAN single point with Bader charges (40 atoms, 196 k-points, spin-polarised): 5.5 min on 16 vCPUs (Intel Xeon)."]}}